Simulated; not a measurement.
{"formula": "C14H17N5", "space_group": "P-1", "property": "electric field gradients and quadrupole couplings", "method": {"name": "r²SCAN+rVV10", "program": "dft", "known_error": "In our tests on 74 crystals, 83 quadrupole couplings of various elements lay typically 10% from the measured ones, and within 25% four times in five, though small ones can be far off."}, "notes": ["The gradients are for atoms at rest. Vzz is the tensor's principal value of largest size. A coupling is the size of eQVzz/h, for the isotope's tabulated quadrupole moment Q (Stone, IAEA, INDC(NDS)-0833, 2021). A site's number counts its element's sites in the structure's order.", "Our tests had no ²H, and no ¹⁴N in a molecule. Where water or a CH₃, NH₃ or NH₄ group turns, a measured coupling is an average, and can be far smaller.", "The remaining notes are on the crystal's structure and ground state.", "In a crystal of molecules, the gap in r²SCAN+rVV10 was typically 35 to 45% narrower than by G₀W₀ in our tests."], "caution": "Some of these results are doubtful; see the notes after them.", "values": {"sites": {"C1": {"Vzz_1e21_V_per_m2": 3.35, "asymmetry": 0.18}, "C2": {"Vzz_1e21_V_per_m2": 0.52, "asymmetry": 0.41}, "C3": {"Vzz_1e21_V_per_m2": -0.53, "asymmetry": 0.82}, "C4": {"Vzz_1e21_V_per_m2": -2.39, "asymmetry": 0.06}, "C5": {"Vzz_1e21_V_per_m2": 0.44, "asymmetry": 0.4}, "C6": {"Vzz_1e21_V_per_m2": 2.88, "asymmetry": 0.23}, "C7": {"Vzz_1e21_V_per_m2": 2.47, "asymmetry": 0.35}, "C8": {"Vzz_1e21_V_per_m2": -2.58, "asymmetry": 0.26}, "C9": {"Vzz_1e21_V_per_m2": 2.35, "asymmetry": 0.46}, "C10": {"Vzz_1e21_V_per_m2": 2.47, "asymmetry": 0.19}, "C11": {"Vzz_1e21_V_per_m2": 2.31, "asymmetry": 0.94}, "C12": {"Vzz_1e21_V_per_m2": 1.63, "asymmetry": 0.63}, "C13": {"Vzz_1e21_V_per_m2": 2.67, "asymmetry": 0.34}, "C14": {"Vzz_1e21_V_per_m2": -1.43, "asymmetry": 0.02}, "H1": {"Vzz_1e21_V_per_m2": 2.75, "asymmetry": 0.02, "isotope": "2H", "quadrupole_coupling_size_MHz": 0.19, "highest_NQR_line_MHz": 0.143}, "H2": {"Vzz_1e21_V_per_m2": 3.55, "asymmetry": 0.16, "isotope": "2H", "quadrupole_coupling_size_MHz": 0.245, "highest_NQR_line_MHz": 0.194}, "H3": {"Vzz_1e21_V_per_m2": 2.85, "asymmetry": 0.09, "isotope": "2H", "quadrupole_coupling_size_MHz": 0.197, "highest_NQR_line_MHz": 0.152}, "H4": {"Vzz_1e21_V_per_m2": 2.69, "asymmetry": 0.05, "isotope": "2H", "quadrupole_coupling_size_MHz": 0.186, "highest_NQR_line_MHz": 0.141}, "H5": {"Vzz_1e21_V_per_m2": 2.75, "asymmetry": 0.03, "isotope": "2H", "quadrupole_coupling_size_MHz": 0.19, "highest_NQR_line_MHz": 0.144}, "H6": {"Vzz_1e21_V_per_m2": 2.78, "asymmetry": 0.03, "isotope": "2H", "quadrupole_coupling_size_MHz": 0.192, "highest_NQR_line_MHz": 0.145}, "H7": {"Vzz_1e21_V_per_m2": 2.68, "asymmetry": 0.07, "isotope": "2H", "quadrupole_coupling_size_MHz": 0.185, "highest_NQR_line_MHz": 0.142}, "H8": {"Vzz_1e21_V_per_m2": 3.49, "asymmetry": 0.16, "isotope": "2H", "quadrupole_coupling_size_MHz": 0.241, "highest_NQR_line_MHz": 0.191}, "H9": {"Vzz_1e21_V_per_m2": 2.96, "asymmetry": 0.08, "isotope": "2H", "quadrupole_coupling_size_MHz": 0.204, "highest_NQR_line_MHz": 0.157}, "H10": {"Vzz_1e21_V_per_m2": 2.75, "asymmetry": 0.07, "isotope": "2H", "quadrupole_coupling_size_MHz": 0.19, "highest_NQR_line_MHz": 0.146}, "H11": {"Vzz_1e21_V_per_m2": 2.78, "asymmetry": 0.03, "isotope": "2H", "quadrupole_coupling_size_MHz": 0.192, "highest_NQR_line_MHz": 0.146}, "H12": {"Vzz_1e21_V_per_m2": 2.65, "asymmetry": 0.01, "isotope": "2H", "quadrupole_coupling_size_MHz": 0.183, "highest_NQR_line_MHz": 0.138}, "H13": {"Vzz_1e21_V_per_m2": 2.95, "asymmetry": 0.07, "isotope": "2H", "quadrupole_coupling_size_MHz": 0.204, "highest_NQR_line_MHz": 0.157}, "H14": {"Vzz_1e21_V_per_m2": 2.82, "asymmetry": 0.02, "isotope": "2H", "quadrupole_coupling_size_MHz": 0.195, "highest_NQR_line_MHz": 0.147}, "H15": {"Vzz_1e21_V_per_m2": 3.01, "asymmetry": 0.25, "isotope": "2H", "quadrupole_coupling_size_MHz": 0.208, "highest_NQR_line_MHz": 0.169}, "H16": {"Vzz_1e21_V_per_m2": 2.93, "asymmetry": 0.07, "isotope": "2H", "quadrupole_coupling_size_MHz": 0.203, "highest_NQR_line_MHz": 0.156}, "H17": {"Vzz_1e21_V_per_m2": 2.8, "asymmetry": 0.02, "isotope": "2H", "quadrupole_coupling_size_MHz": 0.194, "highest_NQR_line_MHz": 0.146}, "N1": {"Vzz_1e21_V_per_m2": -11.8, "asymmetry": 0.71, "Vzz_axis": "at 63° to the line to its nearest atom, an H", "isotope": "14N", "quadrupole_coupling_size_MHz": 5.83, "highest_NQR_line_MHz": 5.41}, "N2": {"Vzz_1e21_V_per_m2": -5.91, "asymmetry": 0.16, "Vzz_axis": "at 90° to its shortest bond (to C)", "isotope": "14N", "quadrupole_coupling_size_MHz": 2.92, "highest_NQR_line_MHz": 2.31}, "N3": {"Vzz_1e21_V_per_m2": -10.4, "asymmetry": 0.67, "Vzz_axis": "at 88° to the line to its nearest atom, an H", "isotope": "14N", "quadrupole_coupling_size_MHz": 5.12, "highest_NQR_line_MHz": 4.69}, "N4": {"Vzz_1e21_V_per_m2": -7.47, "asymmetry": 0.46, "Vzz_axis": "at 57° to its shortest bond (to C)", "isotope": "14N", "quadrupole_coupling_size_MHz": 3.69, "highest_NQR_line_MHz": 3.2}, "N5": {"Vzz_1e21_V_per_m2": -7.37, "asymmetry": 0.15, "Vzz_axis": "at 50° to its shortest bond (to C)", "isotope": "14N", "quadrupole_coupling_size_MHz": 3.64, "highest_NQR_line_MHz": 2.86}}}, "structure": {"cell": {"a": 5.291, "b": 9.036, "c": 13.344, "alpha": 97.91, "beta": 102.33, "gamma": 95.69}, "sites": [["C", "2i", 0.0092, 0.2694, 0.2114], ["C", "2i", 0.0528, 0.2188, 0.0287], ["C", "2i", 0.1319, 0.7381, 0.9021], ["C", "2i", 0.1685, 0.5742, 0.6568], ["C", "2i", 0.2269, 0.5881, 0.9199], ["C", "2i", 0.3149, 0.8079, 0.2964], ["C", "2i", 0.3112, 0.0655, 0.7974], ["C", "2i", 0.3338, 0.8138, 0.6923], ["C", "2i", 0.3713, 0.1897, 0.4254], ["C", "2i", 0.3933, 0.2184, 0.8196], ["C", "2i", 0.3973, 0.9646, 0.3229], ["C", "2i", 0.4103, 0.9714, 0.7262], ["C", "2i", 0.4192, 0.7186, 0.2277], ["C", "2i", 0.4394, 0.734, 0.6184], ["H", "2i", 0.047, 0.7955, 0.0534], ["H", "2i", 0.0565, 0.8562, 0.5047], ["H", "2i", 0.0466, 0.4717, 0.6588], ["H", "2i", 0.099, 0.1676, 0.2229], ["H", "2i", 0.0618, 0.498, 0.902], ["H", "2i", 0.1299, 0.1141, 0.0439], ["H", "2i", 0.1672, 0.3638, 0.2338], ["H", "2i", 0.1813, 0.1354, 0.5924], ["H", "2i", 0.1635, 0.0192, 0.8335], ["H", "2i", 0.1718, 0.7611, 0.3348], ["H", "2i", 0.2192, 0.3073, 0.0427], ["H", "2i", 0.3013, 0.8259, 0.9202], ["H", "2i", 0.3084, 0.2891, 0.8722], ["H", "2i", 0.3287, 0.5933, 1.0008], ["H", "2i", 0.3332, 0.3835, 0.5199], ["H", "2i", 0.3584, 0.5977, 0.2113], ["H", "2i", 0.3598, 0.5567, 0.8705], ["N", "2i", 0.0949, 0.2085, 0.5484], ["N", "2i", 0.1582, 0.7084, 0.716], ["N", "2i", 0.2729, 0.2708, 0.4967], ["N", "2i", 0.2917, 0.0438, 0.3952], ["N", "2i", 0.3359, 0.5847, 0.5973]], "relaxed_in": "r²SCAN+rVV10", "starting_structure": "a measured one from the Crystallography Open Database"}, "ground_state": {"method": "r²SCAN+rVV10", "program": "dft", "energy_above_hull_meV_per_atom": 163, "magnetic_order": "none"}, "notes_on_the_results": {"notes": ["By Löwdin's projections, N1's p orbital along the axis of Vzz holds 1.77 electrons, and the two across it 1.16 each on average; N3's p orbital along the axis of Vzz holds 1.65 electrons, and the two across it 1.17 each on average; N4's p orbital along the axis of Vzz holds 1.59 electrons, and the two across it 1.20 each on average. These counts move charge from anions to cations, so they compare only between sites with like neighbours, and to about 0.03 electron. In our tests such counts followed large changes of a gradient, but not always those of about 10%.", "Where the asymmetry is near 1, Vzz's sign and axis say little."]}, "run_times": {"this_property": ["r²SCAN+rVV10 single point with electric field gradients (72 atoms, 80 k-points): 39 s on 16 vCPUs (Intel Xeon).", "r²SCAN+rVV10 single point (72 atoms, 80 k-points): 48 s on 16 vCPUs (AMD EPYC).", "Together these used 23 vCPU-minutes."]}}